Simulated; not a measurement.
{"formula": "VO2", "space_group": "Pnma", "property": "lattice thermal conductivity", "of": {"temperature_K": 300}, "method": {"name": "the phonons' Boltzmann equation with three-phonon, four-phonon and isotope scattering but none by spins, and wave-like tunnelling between branches, on forces from r²SCAN+U", "program": "The DFT code, phono3py 4.13 and FourPhonon 1.3, with our own scripts for the force constants", "known_error": "In our test of r²SCAN near 300 K on 44 crystals that are bonded in three dimensions, it lay typically 13% above single crystals' measured values and 50% above polycrystals', and one in ten was off by a factor of 2. None of those was a metal or a magnet, or held hydrogen."}, "notes": ["The conductivity is a mean over directions, for the perfect lattice as it is at 0 K, whether or not that survives to this temperature.", "The force constants were fitted to the forces in 118 randomly displaced supercells, with Born charges found by perturbation theory with PBEsol+U, on the crystal as relaxed in that, with a U of 2.4 eV on V.", "The forces are those of the ferromagnetic state that was calculated, at 0 K. Heat that the spins carry is left out, and so is their scattering of phonons. That scattering would lower the lattice's part, above all where the spins are disordered. In our test at 300 K, MnF₂, MnO and MnTe, and NiO and Fe₂O₃ with a U, came out at 0.7 to 1.4 times their measured conductivities, but Cr₂O₃ at 3.4 times.", "The strongest bonds set the cubic forces' share, which says little of a loosely held atom.", "The carriers' medians are weighted by the heat that each mode carries, and that of the free path needn't be the product of the other two. These medians follow whichever modes still carry the heat, so more scattering can raise them.", "Branches are counted from the lowest at each wavevector.", "The phonons' mesh has 675 wavevectors, and a listed mode's share of the heat is that of all its equivalent wavevectors together. The modes nearest Γ also stand for the longer waves that the mesh misses, so their shares, and those of the lowest frequencies, depend on the mesh.", "Tunnelling between branches is in the conductivity, and is left out of the shares of the heat and of the medians.", "The grains' walls are taken to scatter every phonon. The values by axis within one grain have the bulk crystal's tunnelling.", "An element's sites are numbered in the order in which the structure lists them.", "The heat capacity and the diffusivity too are the vibrations' alone.", "Wavevectors q are in the reciprocal axes of the conventional cell.", "The remaining notes are on the crystal's structure and ground state.", "A crystal with this formula and space group has been made, but this one began from another, predicted structure, and needn't have the same arrangement of atoms.", "r²SCAN+U can choose the wrong magnetic order, or give one to a crystal that really has none.", "A U can give moments to a compound with one d electron that really has none, as it does the metal SrVO₃, and VO₂, whose ions really pair."], "caution": "The crystal's structure or ground state is in some doubt; see the notes after the results.", "structure": {"cell": {"a": 5.634, "b": 3.65, "c": 8.867}, "sites": [["V", "4c", -0.0284, 0.25, 0.1321], ["O", "4c", 0.203, 0.25, 0.2884], ["O", "4c", 0.4481, 0.25, 0.5818]], "relaxed_in": "r²SCAN+U (U = 1 eV on V)", "starting_structure": "a calculated one from the Alexandria database"}, "values": {"conductivity_W_per_m_K": 9.1, "conductivity_by_axis_W_per_m_K": {"a": 8.3, "b": 11, "c": 8.4}, "isotopically_pure_conductivity_W_per_m_K": 9.1, "conductivity_in_100_nm_grains_W_per_m_K": 6.6, "conductivity_by_axis_within_one_100_nm_grain_W_per_m_K": {"a": 6.3, "b": 7.5, "c": 5.8}, "frequency_below_which_heat_is_carried_in_100_nm_grains_cm-1": {"50%": 106, "90%": 331}, "percent_of_heat_by_the_lowest_three_branches_in_100_nm_grains": 50, "lattice_thermal_diffusivity_mm2_per_s": 4.6, "isochoric_heat_capacity_MJ_per_m3_K": 1.96, "heat_carriers": {"median_free_path_nm": 21, "median_speed_km_per_s": 3.2, "median_lifetime_ps": 6.2, "percent_of_heat_capacity_that_carries_half_the_heat": 3.0}, "frequency_below_which_heat_is_carried_cm-1": {"50%": 82, "90%": 293}, "percent_of_heat_by_frequency_cm-1": {"0 to 50": 29, "50 to 100": 31, "100 to 150": 16, "150 to 200": 6, "200 to 250": 4, "250 to 300": 4, "300 to 350": 3, "350 to 400": 2, "over 400": 4}, "percent_of_heat_by_branch": {"1": 17, "2": 23, "3": 22, "4": 9, "5": 5, "6": 2, "7 to 36": 21}, "modes_that_carry_the_most_heat": [{"branch": 3, "at": "q = (0, 0, 1/5)", "equivalent_wavevectors": 2, "frequency_cm-1": 31, "speed_km_per_s": 4.2, "lifetime_ps": 130, "percent_of_heat": 3.9}, {"branch": 2, "at": "q = (0, 1/15, 0)", "equivalent_wavevectors": 2, "frequency_cm-1": 25, "speed_km_per_s": 4.2, "lifetime_ps": 170, "percent_of_heat": 3.8}, {"branch": 3, "at": "q = (1/9, 0, 0)", "equivalent_wavevectors": 2, "frequency_cm-1": 24, "speed_km_per_s": 3.7, "lifetime_ps": 130, "percent_of_heat": 2.5}, {"branch": 1, "at": "q = (1/9, 0, 1/5)", "equivalent_wavevectors": 4, "frequency_cm-1": 24, "speed_km_per_s": 3.2, "lifetime_ps": 60, "percent_of_heat": 1.6}, {"branch": 3, "at": "q = (1/9, 1/15, 0)", "equivalent_wavevectors": 4, "frequency_cm-1": 44, "speed_km_per_s": 5.8, "lifetime_ps": 19, "percent_of_heat": 1.6}, {"branch": 1, "at": "q = (1/9, 0, 0)", "equivalent_wavevectors": 2, "frequency_cm-1": 17, "speed_km_per_s": 2.6, "lifetime_ps": 150, "percent_of_heat": 1.5}, {"branch": 2, "at": "q = (1/9, 2/15, 0)", "equivalent_wavevectors": 4, "frequency_cm-1": 57, "speed_km_per_s": 4.3, "lifetime_ps": 33, "percent_of_heat": 1.1}, {"branch": 1, "at": "q = (0, 1/15, 0)", "equivalent_wavevectors": 2, "frequency_cm-1": 16, "speed_km_per_s": 2.6, "lifetime_ps": 140, "percent_of_heat": 1.1}], "heat_capacity_weighted_anharmonic_linewidth_percent_of_frequency": 1.7, "cubic_forces_at_classical_thermal_displacements_percent_of_harmonic": 15, "four_phonon_percent_of_heat_carrying_phonons_scattering": 13, "tunnelling_percent_of_conductivity": 3}, "measured": ["Measured on VO2 (P21/c): thermal conductivity 3.5 W/(m K) (polycrystal, 99% dense, 295 K, laser flash)."], "ground_state": {"method": "r²SCAN+U", "program": "dft", "energy_above_hull_meV_per_atom": 29, "magnetic_order": "ferromagnetic"}, "notes_on_the_results": {"notes": ["The conductivity would be 21% higher without four-phonon scattering, and 4% lower in the relaxation-time approximation.", "Our own correction for the longest sound waves, which phono3py's mesh samples poorly, gives 9% of the conductivity.", "Tunnelling isn't calculated again for the mean values without four-phonon scattering, with one isotope of each element and in grains, but is held at 0.30 W/(m K).", "By the fitted force constants, the lowest optical mode at Γ is 75 cm⁻¹, moving the atoms mostly along a, with 52% of its kinetic energy on V and 48% on O (41% on O1); and the lowest mode of the waves that double the cell, at q = (1/2, 0, 1/2), is 40 cm⁻¹, with 56% of its kinetic energy on V and 44% on O (25% on O2 and 19% on O1).", "A separate calculation of its harmonic spectrum, by frozen waves, found no imaginary mode at its own wavevectors.", "The remaining notes are on the crystal's structure and ground state.", "The crystal's relaxation moved far from the starting structure.", "The crystal lies 29 meV per atom above another structure of this formula, one from our own calculations in space group P2_1/c.", "Another structure of this formula, a measured one (COD 3000344) in space group P2_1/c, lies 20 meV per atom below the crystal.", "The gap depends on the magnetic order: on the k-points of the final runs in r²SCAN+U, an order with opposed spins at +13.6 meV per V has a gap about 0.5 eV wider than the given order's."]}, "run_times": {"this_property": ["Drawing of randomly displaced supercells: 2 s on 4 vCPUs (AMD EPYC).", "r²SCAN+U single point, 122 runs (spin-polarised): from 14 s (36 atoms, 10 k-points) to 79 s (60 atoms, 24 k-points) on 16 vCPUs (AMD EPYC), summing to 61 min.", "PBEsol+U single point, 6 runs (12 atoms, spin-polarised): from 9 s (36 k-points, light settings) to 32 s (256 k-points) on 4 vCPUs (AMD EPYC), summing to 1.7 min.", "PBEsol+U search for the lowest filling of the orbitals, 2 runs (12 atoms, 18 k-points, spin-polarised, light settings): 6 to 8 s each on 4 vCPUs (AMD EPYC).", "PBEsol+U relaxation (12 atoms, 96 k-points, spin-polarised, 9 steps): 22 s on 16 vCPUs (AMD EPYC).", "PBEsol+U single point with band energies (12 atoms, 210 k-points, bands at 149 k-points, spin-polarised): 15 s on 16 vCPUs (AMD EPYC).", "PBEsol+U single point with band energies, 2 runs (12 atoms, 210 k-points, spin-polarised): 22 s (bands at 8 k-points) and 25 s (bands at 25 k-points) on 4 vCPUs (AMD EPYC).", "PBEsol+U DFPT permittivity and Born charges with their ground state (12 atoms, 126 k-points, 504-point k-mesh for the field's response in a reduced basis, 840-point k-mesh for the sum of the electric susceptibility, spin-polarised): 3.6 min on 16 vCPUs (AMD EPYC).", "phono3py and FourPhonon, phonon Boltzmann transport with three-phonon scattering and randomly sampled four-phonon processes, after a fit of force constants to given forces (12 atoms, 675 three-phonon q-points): 4.5 min on 16 vCPUs (AMD EPYC).", "Together these used 19 vCPU-hours."]}}